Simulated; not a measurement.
{"formula": "YTiSb", "space_group": "I4/mmm", "property": "altermagnetism and spin splitting", "method": {"name": "r²SCAN", "program": "dft", "known_error": "Its classing of a given order agreed with a second analysis for all 137 antiferromagnets in our tests, so it is as sure as the calculated order and structure."}, "notes": ["In the calculated order, spins are opposed in half of the Ti–Ti pairs at 3.01 Å and in all at 4.25 Å. The real crystal's pattern can be another.", "The values leave out spin–orbit coupling.", "The remaining notes are on the crystal's structure and ground state.", "r²SCAN can give a metal moments that are too large, or that the real one lacks, and can choose the wrong order."], "values": {"is_altermagnet": false, "largest_spin_moment_within_a_sphere_μB": 1.31, "best_other_order_less_best_altermagnet_meV_per_magnetic_atom": -135}, "structure": {"cell": {"a": 4.255, "c": 15.815}, "sites": [["Y", "4e", 0, 0, 0.1713], ["Ti", "4c", 0, 0.5, 0], ["Sb", "4e", 0, 0, 0.3721]], "relaxed_in": "r²SCAN", "starting_structure": "a calculated one from the Alexandria database"}, "ground_state": {"method": "r²SCAN", "program": "dft", "energy_above_hull_meV_per_atom": 54, "magnetic_order": "antiferromagnetic"}, "notes_on_the_results": {"notes": ["It isn't an altermagnet, since a translation takes one spin's atoms to the other's, which makes the two spins' bands the same at every k-point. Of the orders that were searched, the best altermagnet lies 135 meV per Ti higher. That compares the best order of each sort on the structure and k-points of the search's rougher runs, and so leaves out what each gains by relaxing."]}}